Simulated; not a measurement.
{"material": "amorphous SiO₂/largely crystalline HfO₂ with an oxide layer of 50% Ge and 50% Y", "family": "dipole layers between amorphous silica and largely crystalline hafnia", "design": {"dopant": "Y", "codopant": "Ge", "share": 50}, "added_cations_1e14_per_cm2": {"Ge": 3.63, "Y": 3.63}, "method": "Learned potentials made this structure. NEP89 quenched the two films, and PET-MAD relaxed them, and then, with every mass set to 25 u, melted the middle of the stack at 5000 K, held it at 3200 K for 4.5 ps, cooled it to 1400 K in 9 ps and then to 100 K, and relaxed it. r²SCAN at 500 eV (PAW, Γ point, dipole correction) then relaxed it for up to 12 steps, towards 0.12 eV/Å. Atoms tagged 0 stayed where the potentials put them, and those tagged 2 moved as one body. The undoped stacks' and crystalline oxides' values were calculated beforehand in the DFT code, with the same PAW files. A threshold shift is the vacuum step of a blank, which is the same stack with a layer of HfO₂, less this stack's.", "check_against_measurements": "This method missed its check: for six elements, differences between mean shifts were 0.32 V off, where 0.25 was allowed and predicting no change gives 0.44. That supports a large change's direction, and not its size. The other quantities are unchecked. No measured shift was compared for Ge. Measured with Y alone, in other stacks: −0.14 V for 0.1 nm of its oxide, and −0.22 V for 0.7 nm (Zheng et al., IEEE Transactions on Electron Devices, 2022).", "limits": "There is no silicon channel, gate metal or fixed charge, and the layer was put at the interface by hand. The potentials have no explicit long-range electrostatics. PET-MAD's energies favour large dipoles more than r²SCAN's do, so it probably exaggerates differences between layers. The slab's free faces can set its gap. The melt's height is fixed by an assumed volume for each oxide, which the added thickness mostly repeats.", "note": "This is one small glass. Its step scatters from glass to glass by 0.6 to 1.2 V, depending on the layer, so only the mean of many is a prediction. A state's shares are as the DFT code divides it among the atoms, and another division would give other shares.", "zero_of_the_shifts": "The blank only adds HfO₂ to HfO₂, which should shift nothing, yet its vacuum step lies 0.26 ± 0.05 V from that of the stack with no layer, for an unknown cause. So the zero of these shifts is unsure by about that much, and those from the blank were mostly more negative than the measured ones. This layer's mean shift is negative from the blank and positive from the stack with no layer, so the calculation doesn't show which way it moves a threshold.", "threshold_shift_of_all_cells_V": {"mean": -0.162, "standard_error": 0.073, "cells": 127, "mean_from_the_stack_with_no_layer": 0.098}, "r2SCAN": {"vacuum_step_hafnia_less_silica_eV": -2.089, "slab_gap_eV": 4.049, "highest_filled_state_shares": {"O": 0.94, "Si": 0.04, "Hf": 0.0, "Ge": 0.0, "Y": 0.02}, "lowest_empty_state_shares": {"O": 0.39, "Si": 0.0, "Hf": 0.61, "Ge": 0.0, "Y": 0.0}, "threshold_shift_V": 0.429, "largest_force_left_eV_per_angstrom": 0.103, "dopants": {"Ge": {"effective_coordination_number": 4.1, "oxygen_bond_angstrom": 1.77, "share_of_its_oxygens_on_Si": 0.25, "share_of_its_oxygens_on_Hf": 0.56}, "Y": {"effective_coordination_number": 5.5, "oxygen_bond_angstrom": 2.267, "share_of_its_oxygens_on_Si": 0.45, "share_of_its_oxygens_on_Hf": 0.45}}, "Si_O_Si_bridges": 43, "oxygens_on_one_Si": 11, "O_O_bonds": 0}, "structure_from_the_learned_potentials": {"cell_angstrom": [10.5, 10.5, 29.0], "elements": "O O O O O O Si O O O O Si O Si O O O O O O Si Si O O O Si O O Si Si O O Si O O O Si Si O O O Si O Si O Si O O O O O Si Si Si O O Si Si O Si O Si O Si O O O Si O O O Si O Hf Hf O O Hf O Hf Hf O O Hf O O Hf O O O O O Hf Hf Hf O O O O O O Hf O Hf O O O Hf O Hf O Hf Hf Hf O O Hf O O O O O O Hf O O O O O O O O Hf O O O Hf Hf O O Hf Hf O O O O O Ge O Ge O O Ge O O O Y O Ge O Y Y O O O Y", "tags": "0111001010010010101010111001010000101100101101000110011100100100110111011222112211222222211111112221222212221112211111212111122211211221212221111111111111111111111111", "positions_angstrom": [[5.513, 0.102, 5.452], [9.458, 0.929, 9.803], [10.198, 5.859, 11.85], [5.998, 7.207, 10.386], [1.048, 9.253, 6.216], [4.401, 6.578, 8.341], [4.38, 3.417, 9.607], [0.268, 1.223, 5.411], [6.298, 10.432, 10.019], [9.171, 1.807, 7.397], [7.974, 6.078, 5.283], [5.138, 4.452, 12.406], [6.774, 4.021, 6.262], [9.333, 6.546, 8.025], [9.466, 3.043, 11.635], [2.059, 8.61, 8.53], [9.609, 8.456, 11.478], [5.366, 3.629, 8.343], [9.157, 6.708, 9.602], [2.837, 3.448, 8.903], [4.986, 7.785, 9.28], [8.251, 4.642, 6.062], [4.595, 4.478, 10.837], [7.836, 6.463, 11.949], [5.312, 6.072, 12.709], [6.03, 10.327, 8.466], [4.247, 4.987, 6.298], [5.221, 0.613, 12.45], [10.263, 1.562, 8.55], [2.281, 8.591, 10.128], [8.074, 7.434, 7.47], [4.642, 2.486, 6.044], [9.298, 1.867, 5.777], [9.106, 3.44, 5.34], [9.862, 0.454, 12.245], [2.879, 0.58, 5.951], [5.97, 1.086, 11.093], [1.316, 5.778, 11.359], [4.71, 0.629, 7.926], [7.489, 8.835, 5.356], [9.393, 8.952, 15.783], [4.408, 0.924, 6.336], [1.852, 7.318, 11.005], [0.156, 9.594, 11.961], [7.22, 0.104, 7.413], [6.313, 7.102, 11.963], [5.75, 8.758, 8.229], [9.016, 5.047, 7.451], [2.831, 7.26, 6.395], [1.785, 4.106, 11.425], [1.421, 9.755, 10.92], [1.318, 0.357, 6.332], [1.547, 7.996, 7.122], [1.497, 3.89, 9.754], [1.841, 6.074, 12.997], [1.116, 5.455, 9.66], [7.268, 7.373, 6.037], [4.265, 6.544, 6.719], [7.464, 1.47, 11.541], [5.257, 3.793, 6.73], [1.049, 0.831, 7.869], [9.807, 2.308, 15.128], [5.643, 7.14, 6.076], [7.098, 10.354, 5.801], [4.915, 2.063, 10.354], [3.905, 8.646, 10.173], [0.276, 7.023, 7.405], [9.078, 1.556, 11.291], [0.25, 0.944, 15.023], [0.356, 2.941, 9.172], [8.124, 0.929, 5.139], [9.194, 6.935, 11.172], [2.613, 4.237, 16.42], [0.44, 1.862, 23.43], [0.44, 7.117, 23.428], [5.693, 3.015, 23.852], [0.814, 2.33, 18.99], [5.583, 3.318, 18.164], [9.194, 8.266, 23.853], [9.191, 9.702, 22.324], [0.269, 0.569, 19.704], [9.187, 9.81, 20.185], [2.185, 8.264, 23.854], [7.44, 7.118, 23.433], [7.44, 0.613, 21.844], [3.939, 0.612, 21.842], [2.19, 4.451, 22.332], [5.691, 8.266, 23.861], [9.191, 5.824, 23.802], [5.676, 4.755, 20.222], [5.958, 1.742, 19.387], [2.282, 7.384, 19.884], [2.388, 7.784, 14.048], [2.107, 8.643, 18.227], [7.4, 0.368, 19.734], [1.777, 8.858, 15.773], [7.444, 3.339, 22.037], [3.94, 5.864, 21.846], [0.443, 5.855, 21.849], [7.893, 5.64, 14.887], [0.442, 3.33, 22.039], [3.94, 7.115, 23.433], [5.687, 0.575, 23.798], [2.189, 9.7, 22.323], [0.126, 3.528, 14.394], [0.44, 8.579, 22.03], [2.193, 5.822, 23.803], [5.692, 4.455, 22.327], [4.01, 4.779, 18.322], [4.102, 0.574, 19.666], [5.824, 0.008, 14.903], [5.69, 9.703, 22.329], [9.194, 4.453, 22.33], [7.451, 5.839, 19.62], [9.089, 7.091, 19.72], [9.217, 4.639, 20.208], [2.166, 3.673, 18.389], [5.65, 9.862, 20.266], [2.188, 3.012, 23.86], [7.478, 4.172, 18.336], [3.941, 3.338, 22.042], [2.207, 10.173, 20.05], [2.209, 4.753, 20.147], [3.983, 6.175, 19.804], [9.592, 2.623, 16.692], [9.189, 0.572, 23.797], [3.941, 8.586, 22.044], [0.44, 0.606, 21.845], [7.529, 6.807, 17.634], [8.916, 1.689, 19.436], [7.439, 5.865, 21.849], [5.876, 7.806, 15.952], [5.645, 8.466, 17.812], [9.191, 3.014, 23.857], [5.688, 5.824, 23.801], [3.151, 6.304, 15.107], [7.441, 1.869, 23.426], [0.396, 6.17, 19.691], [7.439, 8.586, 22.042], [2.189, 0.57, 23.795], [3.939, 1.865, 23.428], [9.388, 3.377, 18.472], [0.512, 9.959, 18.078], [7.237, 9.655, 18.12], [6.561, 3.751, 12.719], [4.165, 3.688, 13.466], [5.732, 2.478, 16.494], [6.84, 6.313, 16.019], [3.59, 2.248, 18.696], [5.369, 9.654, 13.512], [0.391, 4.761, 18.214], [5.488, 5.171, 16.391], [0.285, 9.712, 15.202], [4.025, 9.706, 18.13], [3.822, 8.85, 13.423], [0.606, 7.349, 18.015], [9.187, 8.471, 17.893], [8.348, 2.349, 14.404], [3.786, 5.657, 16.615], [5.704, 7.211, 19.432], [2.187, 4.269, 14.145], [8.684, 4.348, 13.166], [6.439, 8.521, 12.713], [3.661, 7.158, 17.661], [0.736, 9.095, 13.455], [6.138, 2.134, 14.439]]}, "structure_after_r2SCAN": {"cell_angstrom": [10.5, 10.5, 29.0], "elements": "O O O O O O Si O O O O Si O Si O O O O O O Si Si O O O Si O O Si Si O O Si O O O Si Si O O O Si O Si O Si O O O O O Si Si Si O O Si Si O Si O Si O Si O O O Si O O O Si O Hf Hf O O Hf O Hf Hf O O Hf O O Hf O O O O O Hf Hf Hf O O O O O O Hf O Hf O O O Hf O Hf O Hf Hf Hf O O Hf O O O O O O Hf O O O O O O O O Hf O O O Hf Hf O O Hf Hf O O O O O Ge O Ge O O Ge O O O Y O Ge O Y Y O O O Y", "tags": "0111001010010010101010111001010000101100101101000110011100100100110111011222112211222222211111112221222212221112211111212111122211211221212221111111111111111111111111", "positions_angstrom": [[5.513, 0.102, 5.452], [9.475, 0.88, 9.782], [10.239, 5.858, 11.821], [6.04, 7.169, 10.345], [1.048, 9.253, 6.216], [4.401, 6.578, 8.341], [4.379, 3.416, 9.596], [0.268, 1.223, 5.411], [6.31, 10.429, 10.014], [9.171, 1.807, 7.397], [7.974, 6.078, 5.283], [5.211, 4.443, 12.344], [6.774, 4.021, 6.262], [9.333, 6.546, 8.025], [9.515, 2.997, 11.529], [2.059, 8.61, 8.53], [9.646, 8.458, 11.418], [5.366, 3.629, 8.343], [9.17, 6.679, 9.597], [2.837, 3.448, 8.903], [5.008, 7.771, 9.271], [8.251, 4.642, 6.062], [4.597, 4.498, 10.806], [7.882, 6.456, 11.928], [5.371, 6.061, 12.679], [6.03, 10.327, 8.466], [4.247, 4.987, 6.298], [5.245, 0.604, 12.435], [10.263, 1.562, 8.55], [2.319, 8.595, 10.114], [8.074, 7.434, 7.47], [4.642, 2.486, 6.044], [9.298, 1.867, 5.777], [9.106, 3.44, 5.34], [9.903, 0.428, 12.227], [2.879, 0.58, 5.951], [5.99, 1.085, 11.078], [1.348, 5.77, 11.318], [4.71, 0.629, 7.926], [7.489, 8.835, 5.356], [9.466, 8.858, 15.632], [4.408, 0.924, 6.336], [1.88, 7.327, 11.002], [0.203, 9.578, 11.912], [7.22, 0.104, 7.413], [6.364, 7.087, 11.918], [5.75, 8.758, 8.229], [9.016, 5.047, 7.451], [2.831, 7.26, 6.395], [1.776, 4.075, 11.392], [1.462, 9.772, 10.881], [1.318, 0.357, 6.332], [1.547, 7.996, 7.122], [1.494, 3.881, 9.728], [1.894, 6.017, 12.93], [1.157, 5.458, 9.635], [7.268, 7.373, 6.037], [4.265, 6.544, 6.719], [7.491, 1.427, 11.549], [5.257, 3.793, 6.73], [1.049, 0.831, 7.869], [9.889, 2.2, 14.961], [5.643, 7.14, 6.076], [7.098, 10.354, 5.801], [4.94, 2.081, 10.363], [3.939, 8.632, 10.174], [0.276, 7.023, 7.405], [9.1, 1.505, 11.264], [0.368, 0.855, 14.91], [0.343, 2.954, 9.14], [8.124, 0.929, 5.139], [9.229, 6.935, 11.154], [2.704, 4.127, 16.216], [0.53, 1.701, 23.209], [0.531, 6.956, 23.207], [5.783, 2.854, 23.63], [0.898, 2.202, 18.794], [5.666, 3.202, 18.023], [9.284, 8.105, 23.632], [9.281, 9.541, 22.103], [0.354, 0.437, 19.487], [9.276, 9.657, 19.957], [2.275, 8.103, 23.633], [7.53, 6.957, 23.212], [7.53, 0.452, 21.622], [4.03, 0.451, 21.62], [2.28, 4.29, 22.11], [5.781, 8.105, 23.64], [9.281, 5.663, 23.581], [5.759, 4.602, 20.008], [6.039, 1.601, 19.206], [2.376, 7.24, 19.689], [2.476, 7.722, 13.933], [2.196, 8.524, 18.015], [7.487, 0.235, 19.517], [1.867, 8.765, 15.677], [7.534, 3.178, 21.816], [4.03, 5.703, 21.625], [0.534, 5.694, 21.628], [8.036, 5.551, 14.769], [0.532, 3.168, 21.818], [4.03, 6.954, 23.212], [5.778, 0.414, 23.577], [2.279, 9.539, 22.102], [0.208, 3.426, 14.259], [0.53, 8.418, 21.809], [2.283, 5.661, 23.582], [5.782, 4.294, 22.106], [4.091, 4.655, 18.118], [4.193, 0.436, 19.451], [5.918, -0.048, 14.856], [5.78, 9.542, 22.108], [9.284, 4.292, 22.109], [7.537, 5.713, 19.413], [9.184, 6.935, 19.529], [9.316, 4.491, 20.01], [2.251, 3.532, 18.172], [5.74, 9.712, 20.046], [2.278, 2.85, 23.638], [7.57, 4.058, 18.15], [4.031, 3.177, 21.821], [2.293, 10.022, 19.836], [2.302, 4.598, 19.933], [4.07, 6.05, 19.594], [9.636, 2.485, 16.523], [9.279, 0.411, 23.576], [4.031, 8.425, 21.823], [0.53, 0.444, 21.624], [7.595, 6.713, 17.456], [9.008, 1.544, 19.233], [7.529, 5.704, 21.628], [5.967, 7.715, 15.75], [5.734, 8.35, 17.616], [9.281, 2.853, 23.635], [5.779, 5.663, 23.58], [3.268, 6.251, 14.958], [7.531, 1.708, 23.205], [0.5, 6.026, 19.48], [7.53, 8.425, 21.821], [2.279, 0.409, 23.574], [4.029, 1.704, 23.206], [9.475, 3.247, 18.29], [0.598, 9.846, 17.86], [7.325, 9.536, 17.91], [6.643, 3.752, 12.601], [4.264, 3.634, 13.388], [5.815, 2.378, 16.356], [6.926, 6.223, 15.838], [3.676, 2.122, 18.512], [5.432, 9.62, 13.465], [0.482, 4.631, 18.002], [5.593, 5.068, 16.197], [0.371, 9.624, 15.103], [4.112, 9.592, 17.917], [3.883, 8.833, 13.337], [0.691, 7.231, 17.835], [9.27, 8.349, 17.735], [8.438, 2.252, 14.234], [3.892, 5.536, 16.424], [5.797, 7.075, 19.247], [2.249, 4.164, 13.968], [8.77, 4.303, 13.049], [6.503, 8.519, 12.634], [3.768, 7.033, 17.488], [0.809, 9.033, 13.373], [6.23, 2.069, 14.309]]}, "run_times": ["melt and quench of 2 cells with the learned potential PET-MAD, 64 runs (166 atoms): 2,985 to 5,822 s each on 4 vCPUs (AMD EPYC, Intel Xeon).", "r²SCAN relaxation, 128 runs (166 atoms): 103 to 894 s each on 16 vCPUs (AMD EPYC, Intel Xeon).", "HSE06 single point, 4 runs (166 atoms): 470 to 863 s each on 16 vCPUs (AMD EPYC, Intel Xeon)."]}